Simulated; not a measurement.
{"formula": "Ba2NiRh3Sn4", "space_group": "P-4m2", "property": "orbital make-up of the electronic states", "method": {"name": "r²SCAN, with Löwdin's projections of the states", "program": "our DFT code", "known_error": "In our tests on 61 crystals, our DFT code and VASP agreed within 0.05 eV on a centre and 1 point on a share nine times in ten, but another choice of orbitals often changes a share by 10 to 60% of itself, and typically moves a centre by 0.1 eV, or by 0.3 for an early metal's d and 0.7 for a metal's p."}, "notes": ["Our DFT code projects the states on free atoms' orbitals, made orthogonal by Löwdin's method, and our own script averages over energy, so counts and shares are approximate.", "A shell's centre is the mean energy of the middle 80% of its filled states, over all its element's atoms, and its marks are the means around their 10% and 90% points. Its count includes its share of the bonds, so a formally empty shell has one too.", "Energies are from the Fermi level, and states are counted down to −12 eV, or −17 for Ba 5p, Sn 5s and Sn 5p. A shell may have gaps between its marks, so its centre is a mean and needn't be a level. Weight in a distant band can pull a mark far out, and the centre too.", "Densities of states are of both spins, and are converged to about 5%, except beside narrow peaks and in dips. Those at the Fermi level are averaged over about 0.1 eV, so beside a steep edge they take in its tail.", "The rest of the states lies in shells that aren't named, such as most elements' outer s, or in no orbital, as between the atoms. Most metals' empty p shells aren't projected on, so their neighbours' counts and shares take in part of that weight.", "The empty d shell of Ba is projected on for the shares, and not for the counts.", "The d shell of Ba is wide enough to take in part of the neighbours' states, so its weight at the Fermi level can be too high.", "These states are calculated without spin–orbit coupling, which would split Ba 5p and Sn 5p."], "values": {"filled_shells": {"Ba 5p": {"electrons_per_atom": 6.0, "centre_eV": -13.31, "lower_mark_eV": -13.4, "upper_mark_eV": -12.4}, "Ni 3d": {"electrons_per_atom": 9.0, "centre_eV": -1.52, "lower_mark_eV": -2.5, "upper_mark_eV": -0.8}, "Rh 4d": {"electrons_per_atom": 8.6, "centre_eV": -2.14, "lower_mark_eV": -3.6, "upper_mark_eV": -0.9}, "Sn 5s": {"electrons_per_atom": 1.5, "centre_eV": -7.56, "lower_mark_eV": -8.9, "upper_mark_eV": -3.6}, "Sn 5p": {"electrons_per_atom": 2.9, "centre_eV": -2.77, "lower_mark_eV": -5.7, "upper_mark_eV": -0.5}}, "states_at_the_fermi_level_per_eV_per_atom": 0.73, "mean_states_per_eV_per_atom_in_ranges_from_the_fermi_level": {"−1.5 to 0 eV": 0.94, "−0.3 to 0 eV": 0.78, "0 to 0.3 eV": 0.63, "0 to 1.5 eV": 0.52}, "shares_at_the_fermi_level_percent": {"Rh 4d": 32, "Sn 5p": 32, "Ba 5d": 15, "Ni 3d": 12, "Sn 5s": 3, "the rest": 7}, "states_at_the_fermi_level_per_eV_per_atom_of_its_element": {"Ba 5d": 0.54, "Ni 3d": 0.87, "Rh 4d": 0.78, "Sn 5s": 0.062, "Sn 5p": 0.58}}, "structure": {"cell": {"a": 4.671, "c": 10.636}, "sites": [["Ba", "2g", 0, 0.5, 0.2414], ["Ni", "1a", 0, 0, 0], ["Rh", "1b", 0.5, 0.5, 0], ["Rh", "2g", 0, 0.5, 0.6276], ["Sn", "1c", 0.5, 0.5, 0.5], ["Sn", "1d", 0, 0, 0.5], ["Sn", "2g", 0, 0.5, 0.886]], "relaxed_in": "r²SCAN", "starting_structure": "a calculated one from the Alexandria database"}, "ground_state": {"method": "r²SCAN", "program": "our DFT code", "energy_above_hull_meV_per_atom": 59, "magnetic_order": "none"}, "notes_on_the_results": {"notes": ["Within 1.5 eV of the Fermi level the density of states, per eV and atom and averaged over about 0.1 eV, is highest (2.08) at the lower end of that range. Within 1.5 eV of the Fermi level it is lowest (0.39) at +1.30 eV."]}, "run_times": {"this_property": ["Our DFT code, r²SCAN single point with density of states, 2 runs (10 atoms, 256 k-points, 1,372-point k-mesh for the density of states): 43 to 46 s each on 16 vCPUs (AMD EPYC).", "Of these, the runs added for the analysis of the shells (methods run: r²SCAN) used 12 vCPU-minutes.", "Of these, the runs added for the analysis of the Fermi level (methods run: r²SCAN) used 11 vCPU-minutes.", "A calculation may also rest on runs that weren't added for it."]}}